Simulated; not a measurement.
{"formula": "SiB6", "space_group": "Pm-3m", "property": "the elastic constants, and the bulk, shear and Young's moduli", "method": {"name": "small strains, starting from the crystal as relaxed in vdW-DF-cx", "program": "VASP 6.6.1", "run_in": "vdW-DF-cx", "as_run": ["VASP strained the relaxed crystal, in vdW-DF-cx."], "by_quantity": ["elastic constant C₁₁, elastic constant C₁₂, elastic constant C₁₃, elastic constant C₃₃, elastic constant C₄₄, elastic constant C₆₆: vdW-DF-cx; from a calculation that gave no moduli"], "in_general": "The cell is strained slightly along each independent direction, its atoms are relaxed, and the elastic constants are read from the stresses, in the ground state's own method and magnetic order. The moduli are Hill's means for a dense polycrystal at 0 K. They say how a perfect crystal gives at first, and nothing of when it yields or breaks. Our DFT code, VASP or ABINIT gives the forces and stresses, and our own scripts fit the constants to them. Outside our DFT code they also relax the atoms, and they correct VASP's stress for its cutoff."}, "notes": ["VASP strained the relaxed crystal, in vdW-DF-cx."], "caution": "Some of these results are doubtful; see the notes after them.", "structure": {"cell": {"a": 4.134}, "sites": [["Si", "1a", 0, 0, 0], ["B", "6f", 0.1995, 0.5, 0.5]], "relaxed_in": "vdW-DF-cx", "starting_structure": "a calculated one from the Materials Project"}, "values": {"bulk_modulus_in_GPa": null, "shear_modulus_in_GPa": null, "Young's_modulus_in_GPa": null}, "notes_on_the_results": {"notes": ["Elastic constants in GPa (atoms relaxed under strains of about 2%): C₁₁ = 403, C₁₂ = 24.4, C₄₄ = −11.0.", "The crystal is mechanically unstable, and has no moduli: the strain ε₆ lowers its energy."], "on_the_method": {"caveats": ["The crystal is mechanically unstable, and has no moduli: the strain ε₆ lowers its energy.", "This cubic structure comes from an early report, and calculations find it mechanically unstable. Real SiB₆ is a far larger, disordered orthorhombic crystal."]}}, "run_times": {"this_calculation": ["The learned potential PET-OMat, finite-difference Hessian to precondition DFT's relaxation, 2 runs (7 atoms): 11 s each on 4 vCPUs (AMD EPYC).", "VASP, vdW-DF-cx relaxation in a fixed cell for the elastic constants, 2 runs (7 atoms, 16×16×16 k-mesh, 3 steps): 2.3 to 2.7 min each on 16 vCPUs (Intel Xeon).", "Together these used 81 vCPU-minutes."]}}